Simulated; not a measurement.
{"formula": "Sc2Se", "space_group": "Pnma", "property": "orbital make-up of the electronic states", "method": {"name": "r²SCAN, with Löwdin's projections of the states", "program": "our DFT code", "known_error": "In our tests on 61 crystals, our DFT code and VASP agreed within 0.05 eV on a centre and 1 point on a share nine times in ten, but another choice of orbitals often changes a share by 10 to 60% of itself, and typically moves a centre by 0.1 eV, or by 0.3 for an early metal's d and 0.7 for a metal's p."}, "notes": ["Our DFT code projects the states on free atoms' orbitals, made orthogonal by Löwdin's method, and our own script averages over energy, so counts and shares are approximate."], "caution": "The crystal's structure or ground state is in some doubt; see the notes after the results.", "values": {"filled_shells": null, "shares_at_the_fermi_level_percent": null}, "structure": {"cell": {"a": 7.28, "b": 3.571, "c": 9.453}, "sites": [["Sc", "4c", 0.0106, 0.25, 0.174], ["Sc", "4c", 0.3365, 0.25, 0.9484], ["Se", "4c", 0.1934, 0.25, 0.6707]], "relaxed_in": "r²SCAN", "starting_structure": "a calculated one from the Alexandria database"}, "ground_state": {"method": "r²SCAN", "program": "our DFT code", "energy_above_hull_meV_per_atom": 89, "magnetic_order": "ferromagnetic", "kind_of_order_is_decided_in_this_method": false}, "notes_on_the_results": {"notes": ["A run for this analysis departs from the ground state's: a moment differs by 0.35 μB. So one of the two isn't converged, or they are in different states. For that reason its figures, which follow, don't count as the crystal's values. Filled states per atom, of the shells that this analysis covers, with their centre, and in brackets their mean energies around the 10% and the 90% mark: Sc 3d, 2.0 electrons at −1.63 eV (−6.47 to −0.22); Se 4p, 4.6 electrons at −5.22 eV (−6.35 to −3.87). Energies are from the Fermi level, and states are counted down to −17 eV. A shell may have gaps between its marks, and a little weight in a distant band can pull either one far out. The d shell of Sc is wide enough to take in part of its neighbours' states, so its count can be too high.", "A run for this analysis departs from the ground state's: a moment differs by 0.35 μB. So one of the two isn't converged, or they are in different states. For that reason its figures, which follow, don't count as the crystal's values. States at the Fermi level, per eV and per atom of each element: Sc 3d 1.087 and Se 4p 0.054. So the states there are 87% Sc 3d, 2% Se 4p and 11% in other orbitals. The d shell of Sc is wide enough to take in part of its neighbours' states, so its share can be too high. All the states, of both spins, per eV and atom: 0.837 at the Fermi level. Below it they average 0.704 over 0.3 eV and 0.851 over 1.5 eV, and above it 0.793 and 0.788. Within 1.5 eV of the Fermi level, and averaged over about 0.1 eV, that density is highest (1.33) at −0.70 eV, and stays above half of that from −1.18 to +0.38 eV. It is lowest (0.27) at the lower end of that range.", "The remaining notes are on the crystal's structure and ground state.", "Another structure of this formula, one built by analogy with a form of Sc₂Te, in space group Pnma too but with its atoms arranged differently, lies 63 meV per atom below the crystal.", "The magnetic order is undecided, since the lowest states are too close to rank with confidence. DFT often gives a metal weak moments that the real one lacks, so this one's may not be real."]}, "run_times": {"this_property": ["Our DFT code, r²SCAN single point with density of states, 2 runs (12 atoms, 1,134-point k-mesh for the density of states, spin-polarised): 71 s (200 k-points) and 2.3 min (720 k-points) on 16 vCPUs (AMD EPYC)."]}}